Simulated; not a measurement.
{"formula": "CuFeCrO4", "space_group": "P4_122", "property": "orbital make-up of the electronic states", "method": {"name": "r²SCAN+U (U = 3 eV on Cu, 2.5 eV on Fe and 1 eV on Cr), with Löwdin's projections of the states", "program": "our DFT code", "known_error": "In our tests on eleven compounds of Cr to Ni, VASP's U, which acts on other orbitals than our DFT code's, gave the d states 1 to 9 points more of the valence edge, in one made the lowest empty state another band's, and moved the d states' centre up by up to 0.4 eV and the anion's p down by up to 0.6 in the five where those were compared, while another choice of orbitals often changes a share by 10 to 60% of itself."}, "notes": ["Our DFT code projects the states on free atoms' orbitals, made orthogonal by Löwdin's method, and our own script averages over energy, so counts and shares are approximate.", "A shell's centre is the mean energy of the middle 80% of its filled states, over all its element's atoms, and its marks are the means around their 10% and 90% points. Its count includes its share of the bonds, so a formally empty shell has one too.", "What a shell has below the lowest energy that is counted, as in the 2s bands of N, O and F, is left out, so its count can be short.", "Energies are from the valence-band top, and states are counted down to −12 eV. A shell may have gaps between its marks, so its centre is a mean and needn't be a level. Weight in a distant band can pull a mark far out, and the centre too.", "The U lowers the filled states of the shell that it acts on and raises the empty ones, so these figures depend on its size.", "The shares of the highest filled and the lowest empty state are means over any states that are degenerate with them. Those within 0.3 eV can differ, since a flatter band nearby can outweigh that state.", "The rest of the states lies in shells that aren't named, such as most elements' outer s, or in no orbital, as between the atoms. Most metals' empty p shells aren't projected on, so their neighbours' counts and shares take in part of that weight.", "The remaining notes are on the crystal's structure and ground state.", "A non-collinear magnetic order, of which none was calculated, may be lower.", "In our tests on ten oxides and oxychlorides of divalent Cu, the gap in r²SCAN with a U missed measured ones by 0.4 eV on average, and was from 1.0 too narrow to 0.4 too wide.", "r²SCAN+U can choose the wrong magnetic order, or give one to a crystal that really has none.", "Where Cu is beyond divalent, the gap and the moments can be false: r²SCAN with a U gave both to LaCuO₃, whose films are paramagnetic metals (Wang et al., arXiv:2504.07369, 2025)."], "caution": "The crystal's structure or ground state is in some doubt; see the notes after the results.", "values": {"filled_shells": {"Cu 3d": {"electrons_per_atom": 9.2, "centre_eV": -3.78, "lower_mark_eV": -5.8, "upper_mark_eV": -1.8}, "Fe 3d": {"electrons_per_atom": 5.6, "centre_eV": -6.33, "lower_mark_eV": -7.7, "upper_mark_eV": -2.6}, "Cr 3d": {"electrons_per_atom": 4.1, "centre_eV": -2.35, "lower_mark_eV": -5.7, "upper_mark_eV": -0.4}, "O 2p": {"electrons_per_atom": 5.1, "centre_eV": -3.71, "lower_mark_eV": -6.2, "upper_mark_eV": -1.2}}, "shares_within_0.3_eV_of_the_valence_band_top_percent": {"O 2p": 47, "Cr 3d": 36, "Cu 3d": 8, "Fe 3d": 5, "the rest": 3}, "shares_within_0.3_eV_of_the_conduction_band_bottom_percent": {"Cu 3d": 66, "O 2p": 24, "Cr 3d": 5, "Fe 3d": 1, "the rest": 4}, "shares_of_the_highest_filled_state_percent": {"O 2p": 53, "Cr 3d": 29, "Cu 3d": 8, "Fe 3d": 7, "the rest": 3}, "shares_of_the_lowest_empty_state_percent": {"Cu 3d": 68, "O 2p": 17, "Cr 3d": 9, "Fe 3d": 1, "the rest": 5}, "other_spins_edge_below_the_valence_band_top_eV": 0.33, "other_spins_edge_above_the_conduction_band_bottom_eV": 0.91, "top_and_bottom_have_opposite_spins": false}, "structure": {"cell": {"a": 6.083, "c": 7.858}, "sites": [["Cu", "4c", 0.2534, 0.2534, 0.375], ["Fe", "4a", 0, 0.2511, 0], ["Cr", "4b", 0.5, 0.2529, 0], ["O", "8d", 0.0349, 0.2544, 0.7455], ["O", "8d", 0.254, 0.468, 0.0014]], "relaxed_in": "r²SCAN+U (U = 3 eV on Cu, 2.5 eV on Fe and 1 eV on Cr)", "starting_structure": "a calculated one from the Open Quantum Materials Database"}, "ground_state": {"method": "r²SCAN+U", "program": "our DFT code", "energy_above_hull_meV_per_atom": 49, "magnetic_order": "ferrimagnetic", "kind_of_order_is_decided_in_this_method": false}, "notes_on_the_results": {"notes": ["The remaining notes are on the crystal's structure and ground state.", "The magnetic order is undecided, since the lowest states are too close to rank with confidence.", "In its magnetic order, a distortion strains the crystal by up to 0.4% and shifts atoms by up to 0.05 Å, which is averaged out in the structure that is given.", "The electrons with a U may settle in several states, and this is the lowest that a search found in this cell."]}, "run_times": {"this_property": ["Our DFT code, r²SCAN+U single point with density of states (28 atoms, 100 k-points, 567-point k-mesh for the density of states, spin-polarised): 5.3 min on 16 vCPUs (AMD EPYC)."]}}